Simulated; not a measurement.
{"series": "On fluorinated β-Ga₂O₃(010), with 11.6 F per nm², Al(CH₃)₃ hands one CH₃ after another to one Ga atom", "what_changes": "the number that the atom has already", "about": "These values are gathered from the members' own records, and the series may have further members that aren't given here. A pair of members is compared in the methods that have both. The methods disagree on it if two put it in opposite orders, each by more than any stated margin, and it's otherwise too close to tell if one is within that margin. Signs are counted likewise. A percentage is null where the mean size is within the margin. Agreement between methods doesn't show that they're right.", "quantities": [{"quantity": "the adsorption energy, in eV", "methods_and_checks": ["A model of a step in thermal atomic layer etching. Materials and reagents are varied systematically, so this pair needn't be a known or workable etch. A star marks what is bound to the surface. Each gas is the one written molecule, though some would condense or form dimers, as those of Al and Ga do strongly. Plane-wave PAW DFT on slabs in the DFT code, with no zero-point terms. A learned potential proposed the structures, r²SCAN+rVV10 converged them, and any other method is a single point on those. This sort missed our check against the temperatures at which chlorosilanes begin to exchange Cl for F on fluoride powders, which tests only an order. Over 14 cases, the path's highest point over the free reagent in r²SCAN+rVV10 put 16 of 22 like pairs (73%) in the measured order, where the mark was 75% and chance gives 50%. No other reagent or sort of surface was tested. Si(CH₃)₄, which doesn't react, lay above SiCl₄ on 5 of the 5 fluorides that have both values, where the mark was 5 of 6. No single step's measured barrier was found. RPBE has no dispersion term, so can put a state that dispersion binds, as it does a large adsorbed molecule, far too high. The methods' agreement is therefore also counted without it. A search with twice the effort and another seed led DFT to a highest saddle or a product over 0.1 eV lower in 8 of 28 repeated cases (by up to 1.19 eV), and to another sort of outcome in 3. On bare oxides alone, it found a lower one in 4 of 7. "], "members": [{"member": "0", "note": "F* + Al(CH₃)₃ → CH₃* + AlF(CH₃)₂. The gas is bound as an adduct, by its Al to the surface's F. A ligand has all but passed to the surface. It's on the prepared surface, which can rebuild to a lower form. Its own record lists a doubt.", "r²SCAN+rVV10": -2.4, "HSE06-D3(BJ)": -2.41, "rev-vdW-DF2": -2.13, "RPBE": -1.32, "ωB97M-V": -2.32}, {"member": "1", "note": "F* + Al(CH₃)₃ → CH₃* + AlF(CH₃)₂. The gas is bound as an adduct, by its Al to the surface's F. A ligand has all but passed to the surface. It's on the prepared surface, which can rebuild to a lower form. Its own record lists a doubt.", "HSE06-D3(BJ)": -2.04, "rev-vdW-DF2": -1.87, "RPBE": -0.84, "ωB97M-V": -2.09}, {"member": "2", "note": "F* + Al(CH₃)₃ → CH₃* + AlF(CH₃)₂. The gas is bound as an adduct, by its Al to the surface's F. It's on the prepared surface, which can rebuild to a lower form. The forms with several ligands are from one search alone. Its starting surface lies 0.3 eV above its lowest form. Before this step the metal atom has already moved 2.8 Å from its site. Its starting surface may be metastable. Its own record lists a doubt.", "HSE06-D3(BJ)": -1.38, "rev-vdW-DF2": -1.17, "RPBE": -0.08}]}, {"quantity": "the reaction energy, in eV", "methods_and_checks": ["A model of a step in thermal atomic layer etching. Materials and reagents are varied systematically, so this pair needn't be a known or workable etch. A star marks what is bound to the surface. Each gas is the one written molecule, though some would condense or form dimers, as those of Al and Ga do strongly. Plane-wave PAW DFT on slabs in the DFT code, with no zero-point terms. A learned potential proposed the structures, r²SCAN+rVV10 converged them, and any other method is a single point on those. This sort missed our check against the temperatures at which chlorosilanes begin to exchange Cl for F on fluoride powders, which tests only an order. Over 14 cases, the path's highest point over the free reagent in r²SCAN+rVV10 put 16 of 22 like pairs (73%) in the measured order, where the mark was 75% and chance gives 50%. No other reagent or sort of surface was tested. Si(CH₃)₄, which doesn't react, lay above SiCl₄ on 5 of the 5 fluorides that have both values, where the mark was 5 of 6. No single step's measured barrier was found. RPBE has no dispersion term, so can put a state that dispersion binds, as it does a large adsorbed molecule, far too high. The methods' agreement is therefore also counted without it. A search with twice the effort and another seed led DFT to a highest saddle or a product over 0.1 eV lower in 8 of 28 repeated cases (by up to 1.19 eV), and to another sort of outcome in 3. On bare oxides alone, it found a lower one in 4 of 7. "], "members": [{"member": "0", "note": "F* + Al(CH₃)₃ → CH₃* + AlF(CH₃)₂. It's on the prepared surface, which can rebuild to a lower form. Its own record lists a doubt.", "r²SCAN+rVV10": -1.12, "HSE06-D3(BJ)": -1.35, "rev-vdW-DF2": -1.34, "RPBE": -1.49, "ωB97M-V": -1.11}, {"member": "1", "note": "No reliable value was found."}, {"member": "2", "note": "F* + Al(CH₃)₃ → CH₃* + AlF(CH₃)₂. It's on the prepared surface, which can rebuild to a lower form. Before this step the metal atom has already moved 2.8 Å from its site. Its starting surface may be metastable. The surfaces before and after are each in the lowest form that was found with the ligand on that atom, and not the path's own. In that form the metal atom has moved by 2.3 Å, and the value includes that. In that form, a ligand is mainly bonded to a neighbouring Ga atom. In the search for that form, DFT met a form 1.47 eV lower in which a ligand was no longer bonded to the reacting atom. Its own record lists a doubt.", "r²SCAN+rVV10": -0.08, "rev-vdW-DF2": -0.28, "HSE06-D3(BJ)": -0.16, "ωB97M-V": -0.07}]}]}